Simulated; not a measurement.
{"formula": "ZnBeSe2", "space_group": "Pmn2_1", "property": "infrared spectrum", "method": {"name": "r²SCAN, from the harmonic vibrations at Γ and the Born charges", "program": "dft", "known_error": "In our tests of r²SCAN on 200 measured infrared and Raman lines of 41 crystals, half of the frequencies were within 1.6% and nine in ten within 7%, soft ones worst, but no intensity was compared with a measurement."}, "notes": ["By symmetry, the optical modes are 4A2, seen in Raman spectra alone; and 7A1 + 3B1 + 7B2, seen in both Raman and infrared spectra.", "Only a few kinds of bond are examined in naming a mode's motion, so it may also stretch others.", "The lines are at their harmonic, transverse frequencies. Stability away from Γ wasn't calculated. Intensities are areas, averaged over directions and for a mole of the formula as it's written. A relative one has the largest as 100, and is null where symmetry forbids the line. Brackets give the direction of the field that is absorbed. Only the main shares of the kinetic energy are given.", "The remaining notes are on the crystal's structure and ground state.", "The gap in r²SCAN is typically 20 to 30% too narrow, by our tests."], "caution": "Some of these results are doubtful; see the notes after them.", "structure": {"cell": {"a": 3.816, "b": 7.675, "c": 5.412}, "sites": [["Zn", "2a", 0, 0.1361, 0], ["Be", "2a", 0, 0.6157, 0.0029], ["Se", "2a", 0, 0.3917, 0.2704], ["Se", "2a", 0, 0.8602, 0.2243]], "relaxed_in": "r²SCAN", "starting_structure": "a calculated one from the Alexandria database"}, "values": {"infrared_active_lines": 17, "strongest_line_cm-1": 429, "its_intensity_km_per_mol": 392, "total_intensity_km_per_mol": 1401, "highest_polar_longitudinal_frequency_cm-1": 538, "lines": [{"frequency_cm-1": 69, "symmetry": "A2", "relative_intensity": null, "raman_active": true, "kinetic_energy": "Zn 54%, Se 46%"}, {"frequency_cm-1": 86, "symmetry": "B1 (∥ a)", "relative_intensity": 1, "raman_active": true, "kinetic_energy": "Se 72%, Zn 23%"}, {"frequency_cm-1": 90, "symmetry": "A1 (∥ c)", "relative_intensity": 0, "raman_active": true, "kinetic_energy": "Zn 55%, Se 44%"}, {"frequency_cm-1": 116, "symmetry": "B2 (∥ b)", "relative_intensity": 1, "raman_active": true, "kinetic_energy": "Se 51%, Zn 47%"}, {"frequency_cm-1": 126, "symmetry": "A2", "relative_intensity": null, "raman_active": true, "kinetic_energy": "Se 89%"}, {"frequency_cm-1": 134, "symmetry": "A1 (∥ c)", "relative_intensity": 2, "raman_active": true, "kinetic_energy": "Se 70%, Zn 25%"}, {"frequency_cm-1": 166, "symmetry": "B2 (∥ b)", "relative_intensity": 3, "raman_active": true, "kinetic_energy": "Se 68%, Zn 31%"}, {"frequency_cm-1": 174, "symmetry": "A1 (∥ c)", "relative_intensity": 1, "raman_active": true, "kinetic_energy": "Se 91%"}, {"frequency_cm-1": 207, "symmetry": "B2 (∥ b)", "relative_intensity": 2, "raman_active": true, "kinetic_energy": "Se 94%"}, {"frequency_cm-1": 215, "symmetry": "A1 (∥ c)", "relative_intensity": 0, "raman_active": true, "kinetic_energy": "Se 54%, Zn 46%"}, {"frequency_cm-1": 216, "symmetry": "B1 (∥ a)", "relative_intensity": 19, "raman_active": true, "kinetic_energy": "Se 51%, Zn 49%"}, {"frequency_cm-1": 218, "symmetry": "B2 (∥ b)", "relative_intensity": 18, "raman_active": true, "kinetic_energy": "Se 58%, Zn 41%"}, {"frequency_cm-1": 220, "symmetry": "A2", "relative_intensity": null, "raman_active": true, "kinetic_energy": "Se 58%, Zn 42%"}, {"frequency_cm-1": 229, "symmetry": "A1 (∥ c)", "relative_intensity": 21, "raman_active": true, "kinetic_energy": "Se 60%, Zn 40%"}, {"frequency_cm-1": 232, "symmetry": "B2 (∥ b)", "relative_intensity": 0, "raman_active": true, "kinetic_energy": "Se 53%, Zn 46%"}, {"frequency_cm-1": 392, "symmetry": "A2", "relative_intensity": null, "raman_active": true, "kinetic_energy": "Be 92%", "motion": "stretches Be–Se"}, {"frequency_cm-1": 429, "symmetry": "B1 (∥ a)", "relative_intensity": 100, "raman_active": true, "kinetic_energy": "Be 91%", "motion": "stretches Be–Se"}, {"frequency_cm-1": 448, "symmetry": "A1 (∥ c)", "relative_intensity": 40, "raman_active": true, "kinetic_energy": "Be 92%", "motion": "stretches Be–Se"}, {"frequency_cm-1": 484, "symmetry": "B2 (∥ b)", "relative_intensity": 92, "raman_active": true, "kinetic_energy": "Be 94%", "motion": "stretches Be–Se"}, {"frequency_cm-1": 494, "symmetry": "A1 (∥ c)", "relative_intensity": 53, "raman_active": true, "kinetic_energy": "Be 94%", "motion": "stretches Be–Se"}, {"frequency_cm-1": 535, "symmetry": "B2 (∥ b)", "relative_intensity": 2, "raman_active": true, "kinetic_energy": "Be 98%", "motion": "stretches Be–Se"}]}, "ground_state": {"method": "r²SCAN", "program": "dft", "energy_above_hull_meV_per_atom": 20, "magnetic_order": "none"}, "notes_on_the_results": {"notes": ["The second strongest line, at 484 cm⁻¹, is 92% as strong as the strongest, so a small error could make them change places.", "The Born charges, as means over directions and each element's atoms, are 1.97 for Zn, 1.73 for Be and −1.85 for Se."]}, "run_times": {"this_property": ["r²SCAN DFPT Γ-point phonons, permittivity and Born charges with their ground state (8 atoms, 96 k-points, further k-points of its own for the field's response): 28 s on 16 vCPUs (AMD EPYC)."]}}